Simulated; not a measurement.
{"material": "amorphous Sb₅Se₇₂Te₂₃", "nominal_atomic_percent": {"Sb": 5.0, "Se": 72.0, "Te": 23.0}, "how_its_cells_were_made": "A learned potential (a NEP) cooled 6 melts of about 100 atoms (starting temperature 1200 K) at 0.7 K/ps, under 0.3 GPa, and another, PET-MAD, annealed them. VASP, in r²SCAN+rVV10 without spin, then relaxed each glass's atoms and volume at 0 K. The melts were cooled under a load, which was chosen to bring six trial glasses near their measured densities. So fast a quench leaves more disorder than a real glass has, and the composition may really crystallise or unmix.", "cells": 6, "density": {"method": "The volume that VASP's r²SCAN+rVV10 gave after the learned potential's quench.", "known_error": "It was about 4% under the measured density in 32 chalcogenide glasses and films.", "g_per_cm3": 4.82}, "thermal_conductivity": {"method": "Calculated by the harmonic theory of Allen and Feldman, in r²SCAN+rVV10 without spin, by our plane-wave PAW DFT code. That relaxed each cell's atoms again at its volume, to 0.003 eV/Å, and found its force constants by perturbation theory, at 300 eV and Γ. They were interpolated to 4×4×4 wavevectors, with the long-ranged forces of the Born charges. Those forces are left out in cells 1, 2, 3, 4 and 6, where the filled and empty levels at that k-point, which may be a defect's, lie within 0.5 eV, and the levels there are smeared by 0.05 eV. A mode's diffusivity sums its couplings to the others by the heat flux, and we gave that sum's delta function a Gaussian's standard deviation of 0.3 to 0.31 meV, which is four spacings of the lower half of the modes. The modes have Bose–Einstein statistics, and the structure is frozen at every temperature. Anharmonicity, the long free paths of sound waves, any electrons' heat and a film's interfaces are left out.", "known_error": "It usually reads low, and it failed its check on changes. For about 35 chalcogenide glasses and films at room temperature, it gave a median of about 0.75 of the measured value, and 0.6 to 1.15 for eight in ten. Most bulk selenides read about 0.7, as did Ge₂Sb₂Te₅, the best-measured film, while one laboratory's films and two Te-rich glasses mostly read high. It followed the changes among bulk Ge–Ga–Se glasses, but among like tellurides it did worse than assuming none. Other temperatures are unchecked, and many such glasses soften or crystallise below 600 K.", "numerical_tests": "In tests on about ten chalcogenide cells, another k-point moved the value at 300 K by up to 4%, and the recommended 500 eV by about 1% at most. Leaving out the Born charges' forces lowered it by 2 to 6%. VASP's force constants, with our own sum, gave 7% more in one cell. Twice the atoms moved GeSe₂'s by −1 ± 3%.", "cautions": ["Some of these results are doubtful; see the notes after them."], "at_300_k_w_per_m_k": 0.139, "its_standard_error_over_the_cells": 0.003, "by_cell_at_300_k_w_per_m_k": {"1": 0.136, "2": 0.132, "3": 0.137, "4": 0.15, "5": 0.131, "6": 0.144}, "thermal_diffusivity_at_300_k_mm2_per_s": 0.11, "by_temperature_w_per_m_k": {"100 K": 0.13, "150 K": 0.135, "200 K": 0.137, "250 K": 0.138, "300 K": 0.139, "400 K": 0.139, "500 K": 0.139, "600 K": 0.139}, "notes_on_the_results": {"cautions": ["In cells 1, 2, 3 and 4, some interpolated modes away from Γ are imaginary, and are left out."]}}, "minimum_thermal_conductivity": {"method": "Cahill and Pohl's formula, for comparison, with the speeds of sound from Voigt's averages of VASP's r²SCAN+rVV10 elastic constants. For those a learned potential proposed how the ions follow a strain.", "known_error": "It reads high. For about 35 chalcogenides, the value at 300 K was a median 1.3 times the measured one, and 1.1 to 2.1 for eight in ten. Such cells' Young's moduli average about 14% under the measured ones, so the speeds are probably a little low.", "longitudinal_and_transverse_speeds_km_per_s": [2.07, 1.12], "at_300_k_w_per_m_k": 0.24, "at_high_temperature_w_per_m_k": 0.24}, "thermodynamics": {"method": "Our harmonic sums over the same r²SCAN+rVV10 modes of our DFT code, at constant volume.", "known_error": "They weren't checked against measurements. They leave out anharmonicity, expansion, the glass transition and the configurational entropy.", "heat_capacity_j_per_g_k": {"100 K": 0.209, "150 K": 0.237, "200 K": 0.25, "250 K": 0.257, "300 K": 0.261, "400 K": 0.265, "500 K": 0.267, "600 K": 0.268}, "vibrational_entropy_at_300_k_j_per_k_and_mole_of_atoms": 46.6, "zero_point_energy_mev_per_atom": 21.4}, "vibrations": {"method": "Our sums over the same harmonic r²SCAN+rVV10 modes and Allen–Feldman diffusivities of our DFT code, with the cells pooled. A participation ratio is 1 where all atoms share a mode's energy equally.", "known_error": "They weren't checked against measurements. In four cells of various glasses, VASP's wavenumbers agreed within about 5 cm⁻¹ (root mean square). So small a cell describes the lowest band poorly, and overstates a localised mode's participation ratio.", "columns": ["per cent of the modes", "their mean diffusivity in mm²/s", "per cent of the conductivity at 300 K", "their mean participation ratio at Γ", "per cent of the infrared intensity at Γ, by the Born charges of cell 5"], "by_wavenumber_per_cm": {"0 to 20": [4.0, 0.391, 14.7, 0.43, 0.7], "20 to 40": [11.7, 0.252, 27.8, 0.5, 3.4], "40 to 60": [13.8, 0.179, 23.2, 0.49, 8.2], "60 to 80": [12.9, 0.129, 15.4, 0.44, 9.0], "80 to 100": [11.2, 0.088, 9.1, 0.37, 9.7], "100 to 120": [8.9, 0.06, 4.9, 0.27, 9.8], "120 to 140": [4.8, 0.028, 1.2, 0.14, 9.8], "140 to 160": [3.1, 0.015, 0.4, 0.07, 8.6], "160 to 180": [4.3, 0.023, 0.8, 0.1, 10.3], "180 to 200": [5.4, 0.018, 0.9, 0.1, 11.1], "200 to 220": [6.0, 0.013, 0.7, 0.09, 5.5], "220 to 240": [5.1, 0.01, 0.4, 0.08, 8.4], "240 to 260": [5.1, 0.007, 0.3, 0.06, 4.9], "260 to 280": [3.2, 0.004, 0.1, 0.05, 0.5], "280 to 300": [0.4, 0.0, 0.0, 0.02, 0.3]}}, "run_times": ["r²SCAN+rVV10 relaxation, perturbation theory and Allen–Feldman sums in our DFT code, 5 runs (98 to 102 atoms): 1,020 to 3,174 s each on 16 vCPUs (AMD EPYC).", "r²SCAN+rVV10 relaxation, perturbation theory with a field and Allen–Feldman sums in our DFT code (98 atoms): 838 s on 16 vCPUs (AMD EPYC)."]}